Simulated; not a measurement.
{"formula": "BaMg4Sn8", "space_group": "I4/mmm", "property": "Mössbauer parameters", "of": {"nucleus": "119Sn"}, "method": {"name": "r²SCAN", "program": "dft", "known_error": "In our tests its isomer shifts missed 27 measured ones by 0.12 mm/s on average, and its splittings were typically a quarter off, and too large for tin(II)."}, "notes": ["The parameters are for atoms at rest. Velocities are for the γ ray of 23.87 keV. The splitting has the sign of eQVzz, for the excited level's tabulated quadrupole moment Q of −132 mb (Stone, IAEA, INDC(NDS)-0833, 2021). A site's number counts its element's sites in the structure's order.", "The isomer shift is against CaSnO₃ or SnO₂, from the density at the nucleus by a straight line that is fitted to the measured shifts of 27 sites. How well it ranks similar crystals hasn't been tested.", "Spin–orbit coupling is left out, which can move the gradients at and beside Sn. In our tests it moved some heavy elements' by next to nothing, and Bi's in Bi₂Se₃ by over half.", "The remaining notes are on the crystal's structure and ground state.", "r²SCAN puts grey tin, the reference for Sn, about 0.1 eV per atom too far below white tin, the metal (against the real difference in Mehl et al., arXiv:2010.07168). So a metal's formation energy can be about 0.1 eV too high for each Sn atom, as our fit to measured intermetallics also finds, with a wide scatter. That changes its energy above the hull only where elemental Sn is a competing phase."], "values": {"sites": {"Sn1": {"isomer_shift_mm_per_s": 2.77, "quadrupole_splitting_mm_per_s": -0.91, "Vzz_1e21_V_per_m2": 10.8, "asymmetry": 0.35, "Vzz_axis": "along c"}, "Sn2": {"isomer_shift_mm_per_s": 2.56, "quadrupole_splitting_mm_per_s": -0.91, "Vzz_1e21_V_per_m2": 11.0, "asymmetry": 0.05, "Vzz_axis": "at right angles to c"}}, "mean_isomer_shift_mm_per_s": 2.67}, "structure": {"cell": {"a": 10.505, "c": 6.295}, "sites": [["Ba", "2a", 0, 0, 0], ["Mg", "8f", 0.25, 0.25, 0.25], ["Sn", "8i", 0.348, 0, 0], ["Sn", "8j", 0.282, 0.5, 0]], "relaxed_in": "r²SCAN", "starting_structure": "a calculated one from the Alexandria database"}, "ground_state": {"method": "r²SCAN", "program": "dft", "energy_above_hull_meV_per_atom": 170, "magnetic_order": "none"}, "notes_on_the_results": {"notes": ["By Löwdin's projections, Sn1's valence shell holds 1.73 s and 2.72 p electrons, of which the p orbital along the axis of Vzz holds 0.79 electrons, and the two across it 0.97 each on average; Sn2's valence shell holds 1.69 s and 2.91 p electrons, of which the p orbital along the axis of Vzz holds 0.80 electrons, and the two across it 1.05 each on average. These counts move charge from anions to cations, so they compare only between sites with like neighbours, and to about 0.03 electron. In our tests such counts followed large changes of a gradient, but not always those of about 10%. In a few test crystals an s electron was worth about +3.6 mm/s of shift, and a p electron −0.4."]}, "run_times": {"this_property": ["r²SCAN single point with electric field gradients (13 atoms, 640 k-points): 11 s on 16 vCPUs (AMD EPYC).", "r²SCAN single point with electric field gradients (13 atoms, 256 k-points): 31 s on 4 vCPUs (AMD EPYC).", "r²SCAN single point (13 atoms, 256 k-points): 47 s on 4 vCPUs (AMD EPYC).", "Together these used 8.1 vCPU-minutes."]}}